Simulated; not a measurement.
{"formula": "LaSnSbO6", "space_group": "P312", "property": "refractive index and optical absorption", "method": {"name": "r²SCAN by independent particles, moved to HSE06's gap, without excitons, local fields, phonons or spin–orbit coupling", "program": "dft", "known_error": "In our tests on 54 crystals with direct gaps over 1.2 eV, it missed the refractive index measured below the gap by 3% on average, while Abbe numbers were about a quarter too high, and absorption near the edge was often only half the measured."}, "notes": ["If p, d or f levels of Sb form a band edge, spin–orbit coupling mixes them, which can brighten a weak or forbidden transition, though not one that parity forbids. r²SCAN misplaces the f levels of La, so the transitions from or to them are unreliable.", "The remaining notes are on the crystal's structure and ground state.", "The gap in r²SCAN is typically 20 to 30% too narrow, by our tests."], "values": {"refractive_index_at_long_wavelengths": 1.87, "electronic_permittivity": 3.5, "refractive_index_at_589_nm": 1.9, "refractive_index_at_589_nm_by_polarisation": {"across c": 1.91, "along c": 1.88}, "birefringence_at_long_wavelengths": 0.027, "birefringence_at_589_nm": 0.028, "abbe_number": 44, "onset_of_direct_absorption_at_1_per_μm_eV": 5.44, "onset_above_band_gap_eV": 0.4, "onset_of_direct_absorption_at_10_per_μm_eV": 5.97, "direct_absorption_at_589_nm_per_μm": 0, "efficiency_of_an_ideal_solar_cell_0.5_μm_thick_by_direct_absorption_percent": 0.0}, "structure": {"cell": {"a": 5.343, "c": 5.206}, "sites": [["La", "1a", 0, 0, 0], ["Sn", "1d", "1/3", "2/3", 0.5], ["Sb", "1f", "2/3", "1/3", 0.5], ["O", "6l", 0.3731, 0.0105, 0.2858]], "relaxed_in": "r²SCAN", "starting_structure": "a calculated one, made by putting other elements into a structure from the Materials Project or the Crystallography Open Database and relaxing it with the learned potential PET-OMat"}, "ground_state": {"method": "r²SCAN", "program": "dft", "energy_above_hull_meV_per_atom": 0, "magnetic_order": "none"}, "notes_on_the_results": {"notes": ["Every transition is moved up by 1.02 eV, which makes the least direct gap 5.18 eV, as in HSE06. The band gap in HSE06 is 5.04 eV, and without phonons nothing is absorbed between the two.", "The transition across r²SCAN's least direct gap, at Γ, is weak: its Kane energy 2|p|²/m is 0.28 eV, as a mean over polarisations (0.43 across c and 0.00 along c). That is summed over the 2 transitions within about 0.03 eV of the lowest. The first transition at that point whose mean Kane energy is 1 eV or more lies 0.27 eV higher.", "The polarisations' onsets lie close together: their spread, from where one reaches 1 per μm to where all do, is 0.05 eV.", "Up to 12 eV, the mean ε₂, smoothed, has peaks of 2.9 at 7.5 eV, 4.3 at 8.7 eV, 4.6 at 10.0 eV and 4.2 at 11.1 eV.", "The onsets share the error of HSE06's gap. In our tests on crystals other than halides to which it gave 4 to 6 eV, HSE06 missed 14 measured band gaps by 0.4 eV on average, nearly always too narrow, and 28 edges of absorption by as much, either way."]}, "run_times": {"this_property": ["HSE06 single point with band energies (9 atoms, 4×4×4 k-mesh, bands at 1 k-point): 15 s on 16 vCPUs (AMD EPYC).", "r²SCAN single point with independent-particle optics, 2 runs (9 atoms, 150 k-points): 12 s (1 k-point for the optics, 29 empty bands) and 2.2 min (40 empty bands) on 4 vCPUs (AMD EPYC).", "Together these used 14 vCPU-minutes."]}}